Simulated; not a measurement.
{"formula": "InGa2N3", "space_group": "Cc", "property": "infrared spectrum", "method": {"name": "r²SCAN, from the harmonic vibrations at Γ and the Born charges", "program": "dft", "known_error": "In our tests of r²SCAN on 200 measured infrared and Raman lines of 41 crystals, half of the frequencies were within 1.6% and nine in ten within 7%, soft ones worst, but no intensity was compared with a measurement."}, "notes": ["By symmetry, the optical modes are 16A′ + 17A″, seen in both Raman and infrared spectra.", "Only a few kinds of bond are examined in naming a mode's motion, so it may also stretch others.", "The lines are at their harmonic, transverse frequencies. Stability away from Γ wasn't calculated. Intensities are areas, averaged over directions and for a mole of the formula as it's written. A relative one has the largest as 100. Brackets give the direction of the field that is absorbed. Only the main shares of the kinetic energy are given.", "The remaining notes are on the crystal's structure and ground state.", "The gap in r²SCAN is typically 20 to 30% too narrow, by our tests."], "caution": "Some of these results are doubtful; see the notes after them.", "values": {"infrared_active_lines": 33, "strongest_line_cm-1": 503, "its_intensity_km_per_mol": 1778, "total_intensity_km_per_mol": 5679, "highest_polar_longitudinal_frequency_cm-1": 699, "lines": [{"frequency_cm-1": 106, "symmetry": "A″ (∥ b)", "relative_intensity": 0, "raman_active": true, "kinetic_energy": "In 69%, Ga 23%"}, {"frequency_cm-1": 114, "symmetry": "A′ (⊥ b)", "relative_intensity": 0, "raman_active": true, "kinetic_energy": "In 57%, Ga 34%"}, {"frequency_cm-1": 137, "symmetry": "A″ (∥ b)", "relative_intensity": 0, "raman_active": true, "kinetic_energy": "In 63%, Ga 29%"}, {"frequency_cm-1": 145, "symmetry": "A′ (⊥ b)", "relative_intensity": 0, "raman_active": true, "kinetic_energy": "In 48%, Ga 45%"}, {"frequency_cm-1": 164, "symmetry": "A′ (⊥ b)", "relative_intensity": 0, "raman_active": true, "kinetic_energy": "Ga 68%, In 25%"}, {"frequency_cm-1": 175, "symmetry": "A″ (∥ b)", "relative_intensity": 0, "raman_active": true, "kinetic_energy": "Ga 81%"}, {"frequency_cm-1": 191, "symmetry": "A″ (∥ b)", "relative_intensity": 0, "raman_active": true, "kinetic_energy": "In 49%, Ga 46%"}, {"frequency_cm-1": 205, "symmetry": "A′ (⊥ b)", "relative_intensity": 0, "raman_active": true, "kinetic_energy": "Ga 64%, In 30%"}, {"frequency_cm-1": 220, "symmetry": "A″ (∥ b)", "relative_intensity": 0, "raman_active": true, "kinetic_energy": "Ga 76%, In 20%"}, {"frequency_cm-1": 222, "symmetry": "A′ (⊥ b)", "relative_intensity": 0, "raman_active": true, "kinetic_energy": "Ga 77%, In 19%"}, {"frequency_cm-1": 269, "symmetry": "A′ (⊥ b)", "relative_intensity": 0, "raman_active": true, "kinetic_energy": "Ga 79%, In 18%"}, {"frequency_cm-1": 272, "symmetry": "A″ (∥ b)", "relative_intensity": 0, "raman_active": true, "kinetic_energy": "Ga 84%"}, {"frequency_cm-1": 277, "symmetry": "A′ (⊥ b)", "relative_intensity": 0, "raman_active": true, "kinetic_energy": "Ga 87%"}, {"frequency_cm-1": 278, "symmetry": "A″ (∥ b)", "relative_intensity": 0, "raman_active": true, "kinetic_energy": "Ga 89%"}, {"frequency_cm-1": 308, "symmetry": "A″ (∥ b)", "relative_intensity": 0, "raman_active": true, "kinetic_energy": "Ga 89%"}, {"frequency_cm-1": 503, "symmetry": "A′ (⊥ b)", "relative_intensity": 100, "raman_active": true, "kinetic_energy": "N 86%", "motion": "stretches Ga–N"}, {"frequency_cm-1": 509, "symmetry": "A′ (⊥ b)", "relative_intensity": 97, "raman_active": true, "kinetic_energy": "N 85%", "motion": "stretches Ga–N"}, {"frequency_cm-1": 513, "symmetry": "A″ (∥ b)", "relative_intensity": 90, "raman_active": true, "kinetic_energy": "N 86%", "motion": "stretches Ga–N"}, {"frequency_cm-1": 526, "symmetry": "A″ (∥ b)", "relative_intensity": 9, "raman_active": true, "kinetic_energy": "N 91%"}, {"frequency_cm-1": 531, "symmetry": "A′ (⊥ b)", "relative_intensity": 3, "raman_active": true, "kinetic_energy": "N 91%", "motion": "stretches Ga–N"}, {"frequency_cm-1": 543, "symmetry": "A′ (⊥ b)", "relative_intensity": 3, "raman_active": true, "kinetic_energy": "N 94%", "motion": "stretches Ga–N"}, {"frequency_cm-1": 549, "symmetry": "A″ (∥ b)", "relative_intensity": 3, "raman_active": true, "kinetic_energy": "N 93%", "motion": "stretches Ga–N"}, {"frequency_cm-1": 558, "symmetry": "A″ (∥ b)", "relative_intensity": 0, "raman_active": true, "kinetic_energy": "N 94%", "motion": "stretches Ga–N"}, {"frequency_cm-1": 573, "symmetry": "A′ (⊥ b)", "relative_intensity": 3, "raman_active": true, "kinetic_energy": "N 94%", "motion": "stretches Ga–N"}, {"frequency_cm-1": 580, "symmetry": "A″ (∥ b)", "relative_intensity": 0, "raman_active": true, "kinetic_energy": "N 98%"}, {"frequency_cm-1": 593, "symmetry": "A′ (⊥ b)", "relative_intensity": 0, "raman_active": true, "kinetic_energy": "N 96%"}, {"frequency_cm-1": 625, "symmetry": "A′ (⊥ b)", "relative_intensity": 0, "raman_active": true, "kinetic_energy": "N 97%", "motion": "stretches Ga–N"}, {"frequency_cm-1": 627, "symmetry": "A″ (∥ b)", "relative_intensity": 0, "raman_active": true, "kinetic_energy": "N 96%", "motion": "stretches Ga–N"}, {"frequency_cm-1": 641, "symmetry": "A′ (⊥ b)", "relative_intensity": 0, "raman_active": true, "kinetic_energy": "N 97%", "motion": "stretches Ga–N"}, {"frequency_cm-1": 641, "symmetry": "A″ (∥ b)", "relative_intensity": 0, "raman_active": true, "kinetic_energy": "N 99%", "motion": "stretches Ga–N"}, {"frequency_cm-1": 650, "symmetry": "A″ (∥ b)", "relative_intensity": 0, "raman_active": true, "kinetic_energy": "N 98%", "motion": "stretches Ga–N"}, {"frequency_cm-1": 662, "symmetry": "A″ (∥ b)", "relative_intensity": 1, "raman_active": true, "kinetic_energy": "N 98%", "motion": "stretches Ga–N"}, {"frequency_cm-1": 664, "symmetry": "A′ (⊥ b)", "relative_intensity": 4, "raman_active": true, "kinetic_energy": "N 97%", "motion": "stretches Ga–N"}]}, "structure": {"cell": {"a": 5.701, "b": 9.916, "c": 5.679, "beta": 109.04}, "sites": [["In", "4a", 0, 0.0869, 0], ["Ga", "4a", 0.0009, 0.4173, 0.9982], ["Ga", "4a", 0.4985, 0.2455, 0.9978], ["N", "4a", 0.359, 0.4033, 0.1035], ["N", "4a", 0.3635, 0.2354, 0.6303], ["N", "4a", 0.3991, 0.0815, 0.1325]], "relaxed_in": "r²SCAN", "starting_structure": "a calculated one from the Alexandria database"}, "ground_state": {"method": "r²SCAN", "program": "dft", "energy_above_hull_meV_per_atom": 37, "magnetic_order": "none"}, "notes_on_the_results": {"notes": ["The second strongest line, at 509 cm⁻¹, is 97% as strong as the strongest, so a small error could make them change places.", "The Born charges, as means over directions and each element's atoms, are 2.88 for In, 2.73 for Ga and −2.78 for N.", "The remaining notes are on the crystal's structure and ground state.", "Another structure of this formula, one from the Materials Project in space group Cmc2_1, lies 25 meV per atom below the crystal."]}, "run_times": {"this_property": ["r²SCAN DFPT Γ-point phonons, permittivity and Born charges with their ground state (12 atoms, 160 k-points, 900-point k-mesh for the density and further k-points of its own for the field's response): 3.8 min on 16 vCPUs (AMD EPYC)."]}}